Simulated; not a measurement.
{"material": "amorphous SiO₂/largely crystalline HfO₂ with an oxide layer of 75% Nb and 25% Ac", "family": "dipole layers between amorphous silica and largely crystalline hafnia", "design": {"dopant": "Ac", "codopant": "Nb", "share": 75}, "added_cations_1e14_per_cm2": {"Ac": 1.81, "Nb": 5.44}, "method": "Learned potentials made this structure. NEP89 quenched the two films, and PET-MAD relaxed them, and then, with every mass set to 25 u, melted the middle of the stack at 5000 K, held it at 3200 K for 4.5 ps, cooled it to 1400 K in 9 ps and then to 100 K, and relaxed it. r²SCAN at 500 eV (PAW, Γ point, dipole correction) then relaxed it for up to 12 steps, towards 0.12 eV/Å. Atoms tagged 0 stayed where the potentials put them, and those tagged 2 moved as one body. The undoped stacks' and crystalline oxides' values were calculated beforehand in the DFT code, with the same PAW files. A threshold shift is the vacuum step of a blank, which is the same stack with a layer of HfO₂, less this stack's.", "check_against_measurements": "This method missed its check: for six elements, differences between mean shifts were 0.32 V off, where 0.25 was allowed and predicting no change gives 0.44. That supports a large change's direction, and not its size. The other quantities are unchecked. No measured shift was compared for Ac. No measured shift was compared for Nb.", "limits": "There is no silicon channel, gate metal or fixed charge, and the layer was put at the interface by hand. The potentials have no explicit long-range electrostatics. PET-MAD's energies favour large dipoles more than r²SCAN's do, so it probably exaggerates differences between layers. The slab's free faces can set its gap. The melt's height is fixed by an assumed volume for each oxide, which the added thickness mostly repeats.", "note": "This is one small glass. Its step scatters from glass to glass by 0.6 to 1.2 V, depending on the layer, so only the mean of many is a prediction. A state's shares are as the DFT code divides it among the atoms, and another division would give other shares.", "zero_of_the_shifts": "The blank only adds HfO₂ to HfO₂, which should shift nothing, yet its vacuum step lies 0.26 ± 0.05 V from that of the stack with no layer, for an unknown cause. So the zero of these shifts is unsure by about that much, and those from the blank were mostly more negative than the measured ones. This layer's mean shift is negative from the blank and positive from the stack with no layer, so the calculation doesn't show which way it moves a threshold.", "threshold_shift_of_all_cells_V": {"mean": -0.181, "standard_error": 0.074, "cells": 128, "mean_from_the_stack_with_no_layer": 0.084}, "r2SCAN": {"vacuum_step_hafnia_less_silica_eV": -0.419, "slab_gap_eV": 3.011, "highest_filled_state_shares": {"Si": 0.0, "O": 0.93, "Hf": 0.04, "Nb": 0.02, "Ac": 0.01}, "lowest_empty_state_shares": {"Si": 0.02, "O": 0.32, "Hf": 0.02, "Nb": 0.64, "Ac": 0.0}, "threshold_shift_V": -0.848, "largest_force_left_eV_per_angstrom": 0.132, "dopants": {"Ac": {"effective_coordination_number": 5.98, "oxygen_bond_angstrom": 2.53, "share_of_its_oxygens_on_Si": 0.36, "share_of_its_oxygens_on_Hf": 0.64}, "Nb": {"effective_coordination_number": 4.53, "oxygen_bond_angstrom": 1.922, "share_of_its_oxygens_on_Si": 0.18, "share_of_its_oxygens_on_Hf": 0.71}}, "Si_O_Si_bridges": 42, "oxygens_on_one_Si": 12, "O_O_bonds": 0}, "structure_from_the_learned_potentials": {"cell_angstrom": [10.5, 10.5, 30.0], "elements": "Si O Si O O O O O O Si O O Si O O O Si O O O Si O O O Si O O O O O Si O Si Si Si Si Si Si O O O O O Si Si O O O Si O O Si O Si Si O O Si O Si O O O O Si O O O O O Si O O O O Hf O O O O Hf O O Hf O Hf Hf O O O O O Hf O Hf O Hf O Hf Hf Hf O Hf O Hf O Hf O Hf O O Hf O O Hf O Hf O O O O O O Hf Hf Hf Hf O O O O Hf O O O O O O O O O Hf O O O O Nb O O O Nb O O O O O Ac Ac Nb O O O O O O O Nb Nb Nb O", "tags": "11010110011110111000000011111010111100011100100100101001100110111001000112222112122212121111211211121212221122211211221112111221122222221111221211111111111111111111111111", "positions_angstrom": [[7.218, 2.615, 16.538], [8.241, 0.194, 15.097], [9.562, 9.841, 6.555], [2.93, 8.954, 10.596], [8.583, 8.67, 5.947], [2.655, 1.105, 14.743], [0.838, 10.371, 13.723], [3.155, 3.699, 8.11], [9.185, 4.072, 5.85], [6.21, 6.485, 11.968], [5.114, 9.149, 9.2], [3.465, 0.791, 9.706], [6.493, 8.391, 9.526], [2.905, 9.26, 7.843], [5.593, 7.768, 12.885], [5.701, 3.657, 9.75], [3.549, 9.654, 9.307], [1.441, 1.63, 7.546], [7.373, 2.01, 6.03], [2.531, 6.176, 7.56], [7.741, 3.559, 6.481], [5.068, 5.57, 7.84], [2.299, 7.861, 5.619], [6.284, 1.317, 8.301], [2.761, 1.904, 10.671], [1.57, 2.691, 9.87], [7.469, 9.406, 10.303], [5.264, 5.169, 11.964], [0.812, 3.448, 17.376], [8.574, 0.166, 7.572], [7.012, 0.866, 14.35], [7.752, 3.458, 8.137], [6.746, 8.677, 13.706], [6.786, 2.624, 9.146], [4.613, 4.291, 10.765], [8.433, 1.595, 11.64], [7.122, 0.737, 7.045], [2.515, 6.272, 5.942], [0.587, 4.054, 7.565], [2.119, 8.225, 14.984], [3.77, 3.023, 11.29], [3.642, 5.366, 9.999], [2.121, 0.061, 5.642], [1.067, 1.28, 5.977], [10.228, 3.745, 12.743], [4.037, 5.784, 5.465], [10.129, 0.573, 5.642], [1.852, 7.261, 12.348], [3.575, 5.255, 8.394], [0.416, 9.106, 7.067], [9.526, 2.76, 11.739], [7.108, 8.424, 6.646], [9.403, 5.848, 16.024], [5.492, 5.781, 6.279], [1.964, 9.177, 6.517], [9.319, 0.261, 11.404], [7.349, 7.752, 14.875], [1.657, 3.068, 8.282], [7.347, 8.009, 8.205], [1.549, 1.306, 13.569], [0.357, 4.951, 11.872], [6.373, 9.893, 6.486], [7.603, 6.103, 12.688], [0.714, 2.784, 13.744], [8.683, 9.287, 11.344], [0.985, 2.749, 5.268], [1.237, 5.369, 5.394], [7.549, 1.984, 10.385], [6.233, 7.219, 6.013], [6.572, 4.59, 5.953], [0.334, 4.105, 5.965], [6.315, 7.062, 10.462], [7.213, 4.323, 20.385], [2.354, 8.2, 22.912], [0.591, 3.267, 24.727], [4.102, 7.087, 23.199], [5.848, 5.68, 22.713], [0.492, 6.512, 20.928], [3.765, 9.725, 19.999], [7.607, 0.46, 24.664], [5.624, 10.476, 20.562], [4.098, 3.271, 24.725], [0.597, 0.458, 24.67], [4.096, 1.836, 23.2], [7.663, 1.359, 17.476], [0.602, 7.084, 23.205], [9.016, 5.513, 20.626], [7.594, 3.27, 24.723], [5.92, 1.468, 19.358], [9.542, 1.444, 19.023], [9.174, 6.836, 19.12], [2.088, 1.501, 18.952], [9.345, 4.419, 24.3], [7.509, 6.864, 21.075], [5.748, 5.804, 20.457], [2.341, 0.423, 22.715], [0.42, 7.874, 19.289], [0.227, 0.928, 16.535], [7.723, 2.591, 19.352], [2.344, 4.419, 24.3], [2.287, 0.385, 20.65], [5.846, 2.951, 22.905], [9.427, 0.156, 20.588], [4.095, 5.71, 24.666], [0.592, 1.833, 23.198], [4.109, 8.519, 24.727], [10.41, 3.99, 15.704], [0.991, 6.982, 17.504], [5.848, 4.42, 24.294], [7.602, 8.519, 24.725], [5.853, 8.203, 22.903], [3.859, 8.268, 18.437], [1.768, 4.092, 19.806], [9.346, 5.679, 22.719], [2.67, 5.759, 20.588], [7.869, 1.618, 21.08], [9.356, 9.672, 24.296], [9.356, 8.201, 22.912], [0.562, 1.65, 21.067], [9.49, 9.341, 18.805], [4.162, 4.49, 16.812], [0.607, 8.516, 24.732], [0.711, 9.508, 20.608], [1.566, 10.155, 15.881], [9.066, 10.391, 16.9], [7.598, 1.835, 23.194], [5.855, 9.669, 24.295], [6.711, 6.392, 18.528], [2.712, 9.531, 17.399], [5.85, 0.427, 22.713], [7.594, 5.712, 24.672], [7.602, 7.086, 23.199], [4.099, 0.46, 24.668], [2.344, 2.947, 22.915], [9.351, 0.426, 22.709], [2.339, 5.675, 22.717], [1.252, 5.384, 15.128], [6.612, 5.312, 15.495], [2.366, 7.483, 19.525], [7.625, 9.615, 20.451], [0.596, 5.708, 24.677], [2.354, 9.669, 24.3], [4.017, 1.456, 21.12], [9.345, 2.954, 22.907], [6.342, 2.038, 15.274], [9.521, 3.874, 19.566], [7.606, 8.192, 18.934], [9.284, 4.409, 13.868], [10.344, 8.905, 16.101], [9.758, 8.1, 11.056], [5.374, 5.781, 17.072], [9.988, 7.124, 13.878], [5.728, 8.708, 19.257], [7.991, 8.988, 12.761], [2.198, 1.216, 12.047], [5.958, 10.08, 14.031], [4.085, 2.966, 18.783], [3.164, 9.142, 12.861], [0.751, 7.126, 15.701], [4.302, 6.065, 18.858], [7.456, 1.503, 12.924], [8.611, 3.262, 16.081], [6.509, 3.545, 17.693], [7.564, 8.881, 17.292], [4.647, 7.418, 16.659], [4.273, 4.394, 20.688], [8.077, 6.001, 14.66], [0.156, 6.837, 12.205], [0.614, 2.774, 19.089], [4.218, 6.981, 21.201]]}, "structure_after_r2SCAN": {"cell_angstrom": [10.5, 10.5, 30.0], "elements": "Si O Si O O O O O O Si O O Si O O O Si O O O Si O O O Si O O O O O Si O Si Si Si Si Si Si O O O O O Si Si O O O Si O O Si O Si Si O O Si O Si O O O O Si O O O O O Si O O O O Hf O O O O Hf O O Hf O Hf Hf O O O O O Hf O Hf O Hf O Hf Hf Hf O Hf O Hf O Hf O Hf O O Hf O O Hf O Hf O O O O O O Hf Hf Hf Hf O O O O Hf O O O O O O O O O Hf O O O O Nb O O O Nb O O O O O Ac Ac Nb O O O O O O O Nb Nb Nb O", "tags": "11010110011110111000000011111010111100011100100100101001100110111001000112222112122212121111211211121212221122211211221112111221122222221111221211111111111111111111111111", "positions_angstrom": [[7.341, 2.457, 16.57], [8.38, 0.038, 15.196], [9.562, 9.841, 6.555], [2.907, 8.907, 10.571], [8.583, 8.67, 5.947], [2.692, 1.108, 14.853], [0.868, 10.396, 13.828], [3.155, 3.699, 8.11], [9.185, 4.072, 5.85], [6.236, 6.431, 11.94], [5.096, 9.095, 9.179], [3.456, 0.759, 9.73], [6.47, 8.341, 9.528], [2.905, 9.26, 7.843], [5.625, 7.738, 12.816], [5.711, 3.633, 9.747], [3.54, 9.626, 9.311], [1.441, 1.63, 7.546], [7.373, 2.01, 6.03], [2.531, 6.176, 7.56], [7.741, 3.559, 6.481], [5.068, 5.57, 7.84], [2.299, 7.861, 5.619], [6.284, 1.317, 8.301], [2.753, 1.876, 10.692], [1.574, 2.668, 9.868], [7.392, 9.361, 10.358], [5.272, 5.128, 11.963], [0.919, 3.288, 17.276], [8.574, 0.166, 7.572], [7.186, 0.723, 14.402], [7.752, 3.458, 8.137], [6.782, 8.59, 13.689], [6.811, 2.608, 9.166], [4.618, 4.265, 10.762], [8.503, 1.504, 11.629], [7.122, 0.737, 7.045], [2.515, 6.272, 5.942], [0.587, 4.054, 7.565], [2.194, 8.226, 14.97], [3.772, 3.0, 11.274], [3.654, 5.353, 9.995], [2.121, 0.061, 5.642], [1.067, 1.28, 5.977], [10.254, 3.671, 12.782], [4.037, 5.784, 5.465], [10.129, 0.573, 5.642], [1.757, 7.265, 12.316], [3.575, 5.255, 8.394], [0.416, 9.106, 7.067], [9.622, 2.636, 11.775], [7.108, 8.424, 6.646], [9.417, 5.809, 16.013], [5.492, 5.781, 6.279], [1.964, 9.177, 6.517], [9.351, 0.16, 11.304], [7.282, 7.616, 14.857], [1.657, 3.068, 8.282], [7.347, 8.009, 8.205], [1.612, 1.307, 13.65], [0.351, 4.878, 11.896], [6.373, 9.893, 6.486], [7.622, 6.032, 12.66], [0.774, 2.775, 13.794], [8.67, 9.204, 11.322], [0.985, 2.749, 5.268], [1.237, 5.369, 5.394], [7.591, 1.987, 10.411], [6.233, 7.219, 6.013], [6.572, 4.59, 5.953], [0.334, 4.105, 5.965], [6.327, 6.976, 10.414], [7.328, 3.784, 20.454], [2.409, 7.608, 22.948], [0.646, 2.674, 24.763], [4.158, 6.494, 23.235], [5.903, 5.088, 22.749], [0.589, 5.941, 20.953], [3.76, 9.15, 20.135], [7.662, -0.132, 24.7], [5.664, 9.986, 20.565], [4.154, 2.678, 24.762], [0.652, -0.135, 24.706], [4.152, 1.243, 23.237], [7.757, 1.163, 17.466], [0.658, 6.491, 23.242], [9.106, 4.978, 20.639], [7.65, 2.677, 24.759], [5.99, 0.968, 19.341], [9.521, 0.864, 19.057], [9.246, 6.335, 19.162], [2.111, 1.015, 18.981], [9.4, 3.827, 24.336], [7.587, 6.276, 21.138], [5.806, 5.19, 20.56], [2.396, -0.169, 22.751], [0.52, 7.339, 19.359], [0.368, 0.769, 16.975], [7.767, 2.076, 19.432], [2.4, 3.826, 24.336], [2.325, -0.084, 20.705], [5.902, 2.359, 22.941], [9.508, -0.407, 20.642], [4.15, 5.118, 24.703], [0.648, 1.241, 23.234], [4.164, 7.926, 24.763], [10.454, 4.008, 15.735], [0.984, 6.892, 17.39], [5.903, 3.828, 24.33], [7.657, 7.927, 24.761], [5.908, 7.611, 22.94], [3.853, 7.991, 18.402], [1.806, 3.512, 19.685], [9.401, 5.087, 22.756], [2.735, 5.115, 20.599], [7.896, 1.028, 21.114], [9.411, 9.079, 24.332], [9.411, 7.609, 22.948], [0.569, 1.036, 21.112], [9.597, 8.829, 18.865], [4.206, 3.969, 16.598], [0.662, 7.924, 24.769], [0.83, 8.937, 20.64], [1.641, 10.112, 15.964], [9.118, 10.114, 17.072], [7.653, 1.243, 23.23], [5.911, 9.076, 24.332], [6.68, 6.061, 18.658], [2.88, 9.352, 17.371], [5.905, -0.166, 22.749], [7.649, 5.12, 24.708], [7.658, 6.494, 23.236], [4.154, -0.132, 24.705], [2.399, 2.355, 22.951], [9.406, -0.166, 22.745], [2.394, 5.083, 22.753], [1.272, 5.375, 15.007], [6.701, 5.089, 15.526], [2.496, 6.799, 19.336], [7.663, 9.034, 20.493], [0.652, 5.116, 24.713], [2.409, 9.076, 24.337], [4.087, 0.913, 21.133], [9.4, 2.361, 22.943], [6.504, 1.922, 15.27], [9.607, 3.311, 19.531], [7.645, 7.741, 18.933], [9.268, 4.304, 13.889], [10.441, 8.899, 16.059], [9.693, 7.992, 10.982], [5.339, 5.212, 17.13], [9.959, 7.091, 13.859], [5.757, 8.463, 19.079], [8.052, 8.91, 12.775], [2.236, 1.206, 12.103], [6.06, 10.002, 14.076], [4.123, 2.487, 18.804], [3.176, 9.112, 12.852], [0.8, 7.102, 15.599], [4.456, 5.024, 18.906], [7.594, 1.342, 12.948], [8.742, 3.129, 16.173], [6.55, 3.296, 17.728], [7.71, 8.542, 17.316], [4.566, 6.878, 16.841], [4.276, 3.791, 20.912], [8.066, 5.892, 14.666], [0.09, 6.765, 12.179], [0.625, 2.235, 18.796], [4.272, 6.406, 21.177]]}, "run_times": ["melt and quench of 2 cells with the learned potential PET-MAD, 64 runs (170 atoms): 3,037 to 6,193 s each on 4 vCPUs (AMD EPYC, Intel Xeon).", "r²SCAN relaxation, 128 runs (170 atoms): 350 to 2,711 s each on 16 vCPUs (AMD EPYC, Intel Xeon).", "HSE06 single point, 4 runs (170 atoms): 1,071 to 3,193 s each on 16 vCPUs (AMD EPYC, Intel Xeon)."]}